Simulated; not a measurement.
{"formula": "K3Cr4O12(PO4)", "space_group": "Cc", "property": "spin–orbit splittings at the band edges", "method": {"name": "r²SCAN with spin–orbit coupling", "program": "dft", "known_error": "In our tests on 11 semiconductors with no atom heavier than tellurium, r²SCAN's split-off energies were typically 5% under the measured ones (in Carrier and Wei, arXiv:cond-mat/0403409), while its gaps are usually too narrow, and its spin splittings have had only one test against measurement (Sakano et al., arXiv:1205.3005)."}, "notes": ["The bands, and so the gap, were made self-consistent with spin–orbit coupling, with no atom moved.", "Coordinates of k are in the reciprocal axes of the conventional cell.", "The remaining notes are on the crystal's structure and ground state.", "In a chromate or an alkali metal's vanadate, the gap in r²SCAN can be too wide, as four were by 15 to 23% in our tests."], "caution": "The crystal's structure or ground state is in some doubt; see the notes after the results.", "values": {"r²SCAN_gap_without_the_coupling_eV": 3.1, "r²SCAN_gap_with_the_coupling_eV": 3.1, "valence_top_at": "near k = (0.42, 0.08, −0.67)", "conduction_bottom_at": "Γ", "valence_spin_splitting_meV": 0, "conduction_spin_splitting_meV": 0, "conduction_spin_splitting_coefficient_α_eV_Å": "under 0.05"}, "structure": {"cell": {"a": 9.48, "b": 11.595, "c": 14.807, "beta": 106.48}, "sites": [["K", "4a", 0, 0.0165, 0], ["K", "4a", 0.0422, 0.4658, 0.0037], ["K", "4a", 0.4853, 0.2323, 0.2293], ["Cr", "4a", 0.1575, 0.4452, 0.2892], ["Cr", "4a", 0.1746, 0.0673, 0.2834], ["Cr", "4a", 0.2692, 0.2324, 0.9869], ["Cr", "4a", 0.2806, 0.2593, 0.6084], ["P", "4a", 0.4477, 0.259, 0.8251], ["O", "4a", 0.0114, 0.3598, 0.3151], ["O", "4a", 0.0675, 0.1471, 0.3499], ["O", "4a", 0.0918, 0.5157, 0.1938], ["O", "4a", 0.097, 0.234, 0.9341], ["O", "4a", 0.1255, 0.1942, 0.5829], ["O", "4a", 0.141, 0.0665, 0.7911], ["O", "4a", 0.1232, 0.11, 0.1768], ["O", "4a", 0.2157, 0.467, 0.8753], ["O", "4a", 0.2682, 0.3776, 0.5508], ["O", "4a", 0.2864, 0.3616, 0.2817], ["O", "4a", 0.3064, 0.3337, 0.0634], ["O", "4a", 0.3137, 0.1104, 0.0371], ["O", "4a", 0.3458, 0.0925, 0.3301], ["O", "4a", 0.3279, 0.2918, 0.7351], ["O", "4a", 0.4042, 0.1792, 0.5888], ["O", "4a", 0.3805, 0.2544, 0.9067]], "relaxed_in": "r²SCAN", "starting_structure": "a calculated one from the Materials Project"}, "ground_state": {"method": "r²SCAN", "program": "dft", "energy_above_hull_meV_per_atom": 18, "magnetic_order": "none"}, "notes_on_the_results": {"notes": ["Without the coupling, neither edge is a threefold level that lies clear of the other bands, so no split-off energy is given.", "Spins at the valence edge: the band's two branches lie within 1 meV of each other. The edge is a valley away from the k-points at which time reversal makes them meet, so it has no linear coefficient.", "Spins at the conduction edge: the band's two branches lie within 1 meV of each other. Near Γ they have no splitting that is linear in k, or one with a coefficient under 0.05 eV Å. The fit gives about 0.014, which is too small to be resolved here.", "The remaining notes are on the crystal's structure and ground state.", "The crystal's relaxation moved far from the starting structure."]}, "run_times": {"this_property": ["r²SCAN+SOC single point with band energies (48 atoms, 12 k-points, with a search for the band edges over many further k-points): 4.8 min on 16 vCPUs (AMD EPYC)."]}}